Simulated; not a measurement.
{"formula": "Mg3InGa12", "space_group": "P4/mmm", "property": "Bader charges", "method": {"name": "r²SCAN, with Bader's analysis of the density", "program": "our DFT code", "known_error": "In our tests on over 100 crystals, our DFT code's and VASP's mean charges of an element differed by 0.01 e in the median, and by about 0.3 e at most, in perchlorates, where our DFT code's match a calculation with all the electrons."}, "notes": ["Sites are numbered by element in the order of the structure's list, and are given only where an element's atoms differ by 0.05 e or more.", "A Bader charge is not an oxidation state: in a salt it's usually smaller, and in an alloy it also counts how the atoms share the space.", "Our own script averages the atoms' charges, and gives any maximum of the density on a bond between two like atoms of a non-metal or metalloid to those atoms.", "Electrons between the atoms, as in an electride, count as an atom's unless the density has a maximum there."], "structure": {"cell": {"a": 4.14, "c": 17.171}, "sites": [["Mg", "1a", 0, 0, 0], ["Mg", "2g", 0, 0, 0.2422], ["In", "1b", 0, 0, 0.5], ["Ga", "1c", 0.5, 0.5, 0], ["Ga", "1d", 0.5, 0.5, 0.5], ["Ga", "2h", 0.5, 0.5, 0.242], ["Ga", "4i", 0, 0.5, 0.1214], ["Ga", "4i", 0, 0.5, 0.3645]], "relaxed_in": "r²SCAN", "starting_structure": "a calculated one from the Alexandria database"}, "values": {"mean_charges_e": {"Mg": 1.58, "In": 0.23, "Ga": -0.41}, "charges_of_unlike_sites_e": {"Ga1": -0.53, "Ga2": -0.09, "Ga3": -0.55, "Ga4": -0.53, "Ga5": -0.28}, "mean_basin_volumes_Å3": {"Mg": 6.3, "In": 21.1, "Ga": 21.2}}, "ground_state": {"method": "r²SCAN", "program": "our DFT code", "energy_above_hull_meV_per_atom": 98, "magnetic_order": "none"}, "run_times": {"this_property": ["Our DFT code, r²SCAN single point with Bader charges (16 atoms, 768 k-points): 15 s on 16 vCPUs (AMD EPYC)."]}}